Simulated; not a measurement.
{"formula": "PdGeTeO6", "space_group": "P-31c", "property": "dielectric response", "method": {"name": "r²SCAN finite displacements for the vibrations and the Born charges, by forces and Berry phases, and HSE06 perturbation theory for the electronic permittivity, at 0 K, in its magnetic order", "program": "dft", "known_error": "In our tests of this method on magnetic insulators in which HSE06 gave a value, most of them with a U, the electronic permittivity was typically 5% from the measured one (12 crystals, whose mean errors reached 10%), and the static one typically 7% (15, many measured at room temperature, whose mean errors reached 21%), but no tested crystal had a moment on a 4d or 5d metal."}, "notes": ["Perturbation theory here doesn't take r²SCAN with spin, so the electronic permittivity is HSE06's, on the same structure.", "The indices and the reflectance, at normal incidence, hold well below the gap and above the vibrations, and the polarisability is by Clausius and Mossotti's relation. A single permittivity is a mean over directions, and the single index and the reflectance follow from the mean electronic permittivity. The principal indices are listed lowest first, and the birefringence is their spread.", "Tensors have x along a and y in the plane of a and b, and a Born tensor is that of the atom at its site's listed position, with a row for each direction of the field.", "The listed frequencies are harmonic, at Γ and transverse, with each degenerate set given once. Stability away from Γ wasn't calculated.", "The values leave out spin–orbit coupling.", "The remaining notes are on the crystal's structure and ground state.", "r²SCAN can choose the wrong magnetic order, or give one to a crystal that really has none."], "caution": "The crystal's structure or ground state is in some doubt; see the notes after the results.", "values": {"static_permittivity": 9.68, "electronic_permittivity": 4.47, "ionic_permittivity": 5.22, "refractive_index": 2.11, "principal_refractive_indices": [2.073, 2.133, 2.133], "birefringence": 0.06, "reflectance_below_the_gap": 0.128, "electronic_polarisability_Å3_per_formula_unit": 13.2, "static_permittivity_tensor": [[10.0, 0, 0], [0, 10.0, 0], [0, 0, 8.97]], "electronic_permittivity_tensor": [[4.55, 0, 0], [0, 4.55, 0], [0, 0, 4.3]], "born_charges_e": [{"site": "Pd", "mean": 2.56, "tensor": [[2.44, -0.1, 0], [0.1, 2.44, 0], [0, 0, 2.8]]}, {"site": "Ge", "mean": 4.02, "tensor": [[4.48, 0, 0], [0, 4.48, 0], [0, 0, 3.11]]}, {"site": "Te", "mean": 5.16, "tensor": [[5.52, 0, 0], [0, 5.52, 0], [0, 0, 4.43]]}, {"site": "O", "mean": -1.96, "tensor": [[-2.2, -0.19, 0.34], [-0.08, -1.94, -0.62], [0.42, -0.56, -1.72]]}], "infrared_active_frequencies_cm-1": [139, 158, 167, 177, 245, 310, 335, 351, 483, 542, 545, 607, 641, 702], "permittivity_that_each_adds": [0.01, 0.78, 0.0, 0.18, 0.01, 0.0, 1.49, 0.0, 0.63, 0.62, 1.29, 0.01, 0.15, 0.05], "other_optical_frequencies_cm-1": [88, 132, 156, 170, 272, 329, 349, 356, 358, 381, 482, 548, 581, 605, 652, 658, 691, 691, 698, 701], "highest_polar_longitudinal_frequency_cm-1": 732}, "structure": {"cell": {"a": 5.045, "c": 9.335}, "sites": [["Pd", "2b", 0, 0, 0], ["Ge", "2c", "1/3", "2/3", 0.25], ["Te", "2d", "2/3", "1/3", 0.25], ["O", "12i", 0.0051, 0.3689, 0.1381]], "relaxed_in": "r²SCAN", "starting_structure": "a calculated one from the Alexandria database"}, "ground_state": {"method": "r²SCAN", "program": "dft", "energy_above_hull_meV_per_atom": 30, "magnetic_order": "antiferromagnetic"}, "notes_on_the_results": {"notes": ["Of the 5.22 that the ions add to the mean permittivity, 1.49 comes from the vibration at 335 cm⁻¹ (kinetic energy 82% O and 16% Ge), 1.29 from that at 545 cm⁻¹ (89% O) and 0.78 from that at 158 cm⁻¹ (67% Pd and 22% O). The polar vibrations' mean frequency, weighted by what each adds and taken over inverse squares, is 295 cm⁻¹.", "The lowest optical vibration's kinetic energy is 45% Te, 28% O and 26% Ge, and the highest one's 96% O.", "The structure's symmetry forbids piezoelectricity.", "For comparison, the crystal was relaxed again and calculated wholly in PBEsol, with a U of 3.5 eV on Pd. Its volume there is 0.1% smaller. Its gap on the k-mesh is then 1.85 eV. That gives a mean electronic permittivity of 5.82 and a static one of 11.3, with the lowest vibration at 88 cm⁻¹. That relaxation, and any run in PBEsol with phonons or Berry phases, count in this record's times, but not in its values.", "The remaining notes are on the crystal's structure and ground state.", "Without a U, the gap in r²SCAN of a compound with moments on an open d shell can be several times too narrow."]}, "run_times": {"this_property": ["r²SCAN finite-difference Γ-point phonons with their ground state (18 atoms, 75 k-points, spin-polarised): 2.2 min on 16 vCPUs (AMD EPYC).", "r²SCAN single point with Berry-phase polarisation, 10 runs (18 atoms, 108 k-points, spin-polarised): 11 to 58 s each on 16 vCPUs, summing to 3.8 min.", "HSE06 single point (18 atoms, 32 k-points, spin-polarised): 50 s on 16 vCPUs (Intel Xeon).", "HSE06 DFPT permittivity and Born charges with their ground state (18 atoms, 32 k-points, further k-points of its own for the field's response, spin-polarised): 3.5 min on 32 vCPUs (Intel Xeon).", "PBEsol+U single point (18 atoms, 48 k-points, spin-polarised): 14 s on 4 vCPUs (Intel Xeon).", "PBEsol+U single point (18 atoms, 256 k-points, spin-polarised): 25 s on 16 vCPUs (Intel Xeon).", "PBEsol+U relaxation (18 atoms, 48 k-points, spin-polarised, 6 steps): 11 s on 16 vCPUs (Intel Xeon).", "PBEsol+U single point with band energies, 2 runs (18 atoms, 256 k-points, spin-polarised): 19 s (bands at 62 k-points) and 23 s (bands at 73 k-points) on 16 vCPUs (Intel Xeon).", "PBEsol+U DFPT Γ-point phonons, permittivity and Born charges with their ground state (18 atoms, 75 k-points, further k-points of its own for the field's response, spin-polarised): 43 s on 16 vCPUs (AMD EPYC).", "Together these used 4.2 vCPU-hours."]}}